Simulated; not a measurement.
{"formula": "AuAs4", "space_group": "P2_1/c", "property": "Mössbauer parameters", "of": {"nucleus": "197Au"}, "method": {"name": "r²SCAN", "program": "dft", "known_error": "Those of linear gold(I) were 11 to 38% too small, and those of square-planar gold(III) up to 1.9 mm/s off, most of all where the measured one is near zero."}, "notes": ["Spin–orbit coupling is left out, which can move the gradients at and beside Au. In our tests it moved some heavy elements' by next to nothing, and Bi's in Bi₂Se₃ by over half.", "Where the asymmetry is near 1, the signs and Vzz's axis say little."], "values": {"sites": {"Au": {"isomer_shift_mm_per_s": null, "quadrupole_splitting_mm_per_s": 1.37, "Vzz_1e21_V_per_m2": 11.5, "asymmetry": 0.9, "Vzz_axis": "towards a neighbouring As"}}}, "structure": {"cell": {"a": 5.443, "b": 5.472, "c": 7.645, "beta": 97.16}, "sites": [["Au", "2a", 0, 0, 0], ["As", "4e", 0.221, 0.2009, 0.7528], ["As", "4e", 0.3878, 0.6384, 0.0885]], "relaxed_in": "r²SCAN", "starting_structure": "a calculated one, made by putting other elements into a structure from the Materials Project or the Crystallography Open Database and relaxing it with the learned potential PET-OMat"}, "ground_state": {"method": "r²SCAN", "program": "dft", "energy_above_hull_meV_per_atom": 46, "magnetic_order": "none"}, "notes_on_the_results": {"notes": ["The parameters are for atoms at rest. Velocities are for the γ ray of 77.3 keV. The splitting has the sign of eQVzz, for the ground level's tabulated quadrupole moment Q of +547 mb (Stone, IAEA, INDC(NDS)-0833, 2021).", "At Au the isomer shift comes out as +0.80 mm/s.", "By Löwdin's projections in the DFT code, Au's d orbitals hold 9.59 electrons, and dxy + dx²−y² − (dxz + dyz)/2 − dz² is −0.13, with z along the axis of Vzz. These counts move charge from anions to cations, so they compare only between sites with like neighbours, and to about 0.03 electron. A positive imbalance makes Vzz more positive, but uneven p orbitals, which aren't counted, often outweigh it.", "The isomer shift is against a source in Pt, from the density at the nucleus by a straight line that is fitted to the measured shifts of 12 sites. It misses those by nearly a fifth of their range, so the shift isn't given as a value."]}, "run_times": {"this_property": ["r²SCAN single point with electric field gradients (10 atoms, 1,760 k-points): 84 s on 16 vCPUs (Intel Xeon).", "r²SCAN single point with electric field gradients on a coarser k-mesh as a check (10 atoms, 792 k-points): 4.3 min on 4 vCPUs (Intel Xeon).", "r²SCAN single point (10 atoms, 400 k-points): 18 s on 16 vCPUs (AMD EPYC).", "Together these used 44 vCPU-minutes."]}}